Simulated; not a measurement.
{"formula": "Zr2FeRh", "space_group": "P4/mmm", "property": "relaxed structure and formation energy", "method": {"name": "r²SCAN", "program": "dft", "known_error": "On magnetic metals in our tests, it missed measured formation enthalpies by 0.08 eV per atom and volumes by 2% on average. Its competing phases and elements may have used any of our builds. Put on one zero, their energies agreed within 0.13 meV per atom in nine of ten, but about one magnetic run in fifty ended in another state."}, "notes": ["A learned potential took the relaxation's first steps, and DFT finished it. No distortion of lower symmetry was looked for, except any that an order of spins or orbitals brings, so the crystal may be unstable against one.", "The hull is built from a list of measured and predicted phases of these elements, in the same method. Most of those were relaxed by a learned potential and then loosely by DFT, which in a few left the potential's cell as it was.", "In our tests the cohesive energies of 22 transition metals missed by 0.4 eV per atom on average, and a compound carries its elements' errors in proportion.", "The states at the Fermi level are averaged over about 0.1 eV.", "The formation energy is relative to ω-Zr (lower in r²SCAN than its usual form), ferromagnetic bcc Fe and fcc Rh.", "r²SCAN puts the magnetic metals Cr, Fe and Co too low in energy beside many of their compounds, so one that has been made can seem unstable, most of all where that element is among its competing phases. In our tests, the formation energies of CoSb, Co₂P, Zr₂Co, HfCo₂, FeGe, FeSi and Cr₃Si lay about 0.1 to 0.2 eV per atom above measured ones, but those of Pt's alloys with Cr or Fe (CrPt₃, FePt, FePt₃ and Fe₃Pt) lay about as far below.", "r²SCAN can give a metal moments that are too large, or that the real one lacks, and can choose the wrong order."], "caution": "Some of these results are doubtful; see the notes after them.", "values": {"formation_energy_eV_per_atom": -0.446, "energy_above_hull_meV_per_atom": 69, "cohesive_energy_eV_per_atom": 5.82, "band_gap_eV": 0.0, "states_at_fermi_level_per_eV_per_atom": 0.62, "unenhanced_sommerfeld_coefficient_mJ_per_K2_per_mol_of_atoms": 1.46, "density_g_per_cm3": 8.28, "volume_Å3_per_atom": 17.11, "magnetic_order": "antiferromagnetic", "kind_of_order_is_decided_in_this_method": true, "net_moment_μB_per_formula_unit": 0.0, "dimensions_of_bonding": 3, "is_polar": false, "nearest_neighbours_Å": {"Zr–Fe": 2.81, "Zr–Rh": 2.81}, "neighbours": {"Zr": "4 Fe at 2.81 Å, 4 Rh at 2.81 Å and 6 Zr (4 at 3.23 and 2 at 3.28 Å)", "Fe": "8 Zr at 2.81 Å, 4 Rh at 3.23 Å and 2 Fe at 3.28 Å", "Rh": "8 Zr at 2.81 Å, 4 Fe at 3.23 Å and 2 Rh at 3.28 Å"}, "lowest_mixture_of_other_formulas": [{"formula": "ZrFe2", "space_group": "Fd-3m", "share_of_atoms": 0.375, "formation_energy_eV_per_atom": -0.199, "structure_is_from": "the Materials Project"}, {"formula": "Zr2Rh", "space_group": "I4/mmm", "share_of_atoms": 0.375, "formation_energy_eV_per_atom": -0.591, "structure_is_by_analogy": true}, {"formula": "ZrRh", "space_group": "Pnma", "share_of_atoms": 0.25, "formation_energy_eV_per_atom": -0.871, "structure_is_from": "the Materials Project"}], "energy_above_that_mixture_meV_per_atom": 69}, "structure": {"cell": {"a": 4.569, "c": 3.278}, "sites": [["Zr", "2e", 0, 0.5, 0.5], ["Fe", "1a", 0, 0, 0], ["Rh", "1c", 0.5, 0.5, 0]], "relaxed_in": "r²SCAN", "before_relaxation": {"source": "a calculated one from the Alexandria database", "space_group": "P4/mmm", "cell": {"a": 4.584, "c": 3.27}, "sites": [["Zr", "2e", 0, 0.5, 0.5], ["Fe", "1a", 0, 0, 0], ["Rh", "1c", 0.5, 0.5, 0]]}}, "notes_on_the_results": {"notes": ["The Zr₂Rh in the mixture lies 7 meV per atom below a measured form, which is in space group I4/mcm (COD 1524522).", "Another structure of this formula, one built by analogy with a form of Hf₂FeRh, in space group Fm-3m, lies 5 meV per atom above the crystal, which counts as a tie, and has nearly the same volume."]}, "run_times": {"relaxation_and_ground_state": ["The learned potential PET-OMat, first guess at the structure, which DFT may not use (4 atoms): 7 s on 4 vCPUs (Intel Xeon).", "r²SCAN single point, 17 runs: from 8 s (4 atoms, 648 k-points, light settings) to 65 s (8 atoms, 648 k-points, spin-polarised) on 4 vCPUs (Intel Xeon), summing to 6.4 min.", "r²SCAN single point, 3 runs (16 atoms, spin-polarised, light settings): from 17 s (196 k-points) to 36 s (216 k-points) on 16 vCPUs (Intel Xeon), summing to 80 s.", "r²SCAN relaxation (4 atoms, 512 k-points, spin-polarised, 5 steps): 24 s on 4 vCPUs (Intel Xeon).", "r²SCAN relaxation, 3 runs (spin-polarised): from 6 s (8 atoms, 256 k-points, 4 steps) to 13 s (4 atoms, 3,146 k-points, 5 steps) on 16 vCPUs (AMD EPYC), summing to 28 s.", "r²SCAN single point (4 atoms, 512 k-points, spin-polarised, light settings): 24 s on 4 vCPUs (Intel Xeon).", "r²SCAN single point with band energies (8 atoms, 648 k-points, bands at 169 k-points, spin-polarised): 11 s on 16 vCPUs (AMD EPYC).", "Together these used 61 vCPU-minutes."]}}